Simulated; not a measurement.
{"formula": "Rb3P", "space_group": "P6_3/mmc", "property": "electric field gradients and quadrupole couplings", "method": {"name": "r²SCAN+rVV10", "program": "dft", "known_error": "In our tests on 74 crystals, 83 quadrupole couplings of various elements lay typically 10% from the measured ones, and within 25% four times in five, though small ones can be far off."}, "notes": ["The gradients are for atoms at rest. Vzz is the tensor's principal value of largest size. A coupling is the size of eQVzz/h, for the isotope's tabulated quadrupole moment Q (Stone, IAEA, INDC(NDS)-0833, 2021). A site's number counts its element's sites in the structure's order."], "caution": "The crystal's structure or ground state is in some doubt; see the notes after the results.", "values": {"sites": {"Rb1": {"Vzz_1e21_V_per_m2": 10.5, "asymmetry": 0.0, "Vzz_axis": "along c", "isotope": "87Rb", "quadrupole_coupling_size_MHz": 34.0, "highest_NQR_line_MHz": 17.0}, "Rb2": {"Vzz_1e21_V_per_m2": -3.74, "asymmetry": 0.0, "Vzz_axis": "along c (along its bonds to P and Rb)", "isotope": "87Rb", "quadrupole_coupling_size_MHz": 12.1, "highest_NQR_line_MHz": 6.03}, "P": {"Vzz_1e21_V_per_m2": 0.79, "asymmetry": 0.0}}}, "structure": {"cell": {"a": 5.908, "c": 10.427}, "sites": [["Rb", "2b", 0, 0, 0.25], ["Rb", "4f", "1/3", "2/3", 0.5814], ["P", "2c", "1/3", "2/3", 0.25]], "relaxed_in": "r²SCAN+rVV10", "starting_structure": "a calculated one from the Alexandria database"}, "ground_state": {"method": "r²SCAN+rVV10", "program": "dft", "energy_above_hull_meV_per_atom": 0, "magnetic_order": "none"}, "notes_on_the_results": {"notes": ["The remaining notes are on the crystal's structure and ground state.", "In r²SCAN+rVV10, a gap as narrow as this crystal's is often half the real one, or less."]}, "run_times": {"this_property": ["r²SCAN+rVV10 single point with electric field gradients (8 atoms, 196 k-points): 18 s on 4 vCPUs (Intel Xeon)."]}}